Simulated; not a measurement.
{"formula": "Sr4Sn4O11", "space_group": "Pm", "property": "phonon spectrum", "method": {"name": "harmonic phonons by finite displacements in r²SCAN", "program": "Our DFT code for the forces and phonopy 4.13 for the interpolation, with our own scripts for the force constants and sums", "known_error": "In our tests of r²SCAN, 11 of 136 crystals with a measured structure had an imaginary mode, and in 7 crystals whose lowest mode was at 20i to 73i cm⁻¹, VASP's lay within 9 cm⁻¹ of it."}, "notes": ["The force constants are from frozen waves at 8 distinct wavevectors, on a superlattice that is at least 11 Å across.", "The LO–TO splitting is from Born charges and ε∞ found by perturbation theory in our DFT code with r²SCAN.", "The optical frequencies at Γ are without the shift of the longitudinal modes.", "The zone's boundary is listed only where a wave doubles the cell.", "The dispersion's lines are in the reciprocal axes of the conventional cell, and run from Γ up to the wave that doubles the primitive cell. A point with * is interpolated, which is least sure for the lowest branches, and can make a real mode imaginary. At ζ = 0 the longitudinal modes have their shift for that direction.", "A negative frequency is an imaginary one.", "Wavevectors q are in the reciprocal axes of the conventional cell.", "The values leave out spin–orbit coupling.", "The remaining notes are on the crystal's structure and ground state.", "The gap of an oxide of Zn, Cd, In or tetravalent Sn in r²SCAN is often half the real one."], "caution": "Some of these results are doubtful; see the notes after them.", "values": {"has_imaginary_modes": true, "most_imaginary_frequency_cm-1": -53, "most_imaginary_at": "q = (1/2, 0, 1/2)", "highest_frequency_cm-1": 750, "optical_frequencies_at_gamma_cm-1": [68, 88, 93, 98, 103, 109, 120, 120, 127, 133, 137, 141, 144, 146, 149, 155, 165, 171, 177, 215, 216, 227, 230, 232, 244, 246, 248, 254, 261, 266, 271, 287, 299, 310, 310, 325, 328, 360, 367, 378, 392, 421, 432, 467, 475, 476, 564, 565, 573, 579, 600, 672, 698, 743], "highest_longitudinal_frequency_at_gamma_cm-1": 747, "frequencies_at_zone_boundary_cm-1": {"q = (1/2, 0, 1/2)": [-53, 69, 76, 90, 101, 104, 105, 108, 108, 112, 116, 129, 130, 134, 139, 145, 148, 150, 177, 185, 191, 198, 199, 209, 216, 230, 232, 242, 250, 254, 263, 273, 281, 297, 302, 306, 318, 322, 337, 342, 352, 359, 385, 402, 404, 435, 439, 516, 562, 564, 567, 572, 601, 636, 655, 699, 743], "q = (0, 1/2, 1/2)": [14, 61, 80, 86, 90, 93, 99, 100, 113, 117, 119, 120, 148, 151, 167, 169, 172, 178, 182, 183, 184, 191, 192, 207, 211, 220, 223, 227, 231, 237, 248, 263, 274, 290, 298, 313, 322, 326, 329, 357, 359, 361, 383, 409, 414, 416, 505, 506, 532, 546, 551, 552, 581, 584, 686, 736, 748], "q = (1/2, 1/2, 1/2)": [23, 84, 88, 93, 96, 97, 100, 105, 110, 110, 117, 121, 138, 140, 141, 144, 157, 174, 181, 187, 193, 198, 201, 206, 209, 229, 232, 233, 245, 263, 270, 271, 283, 296, 302, 308, 311, 312, 332, 338, 343, 350, 388, 401, 432, 436, 468, 508, 562, 564, 566, 572, 575, 575, 670, 730, 743], "q = (1/2, 1/2, 0)": [33, 70, 78, 81, 88, 95, 104, 105, 111, 113, 116, 120, 144, 148, 159, 165, 166, 175, 177, 182, 187, 189, 193, 198, 203, 208, 217, 226, 227, 250, 260, 267, 277, 284, 293, 313, 314, 317, 327, 343, 344, 353, 387, 432, 433, 437, 497, 505, 533, 537, 545, 549, 584, 587, 686, 736, 748], "q = (0, 0, 1/2)": [41, 77, 79, 84, 87, 97, 100, 106, 109, 120, 123, 129, 133, 137, 160, 164, 170, 172, 177, 185, 188, 192, 209, 211, 215, 222, 229, 230, 235, 245, 261, 269, 270, 277, 284, 295, 304, 344, 346, 351, 358, 371, 381, 398, 420, 426, 481, 514, 518, 530, 548, 557, 606, 669, 673, 699, 746], "q = (1/2, 0, 0)": [45, 66, 76, 85, 85, 99, 102, 108, 110, 116, 123, 132, 132, 138, 152, 161, 164, 170, 177, 181, 183, 187, 203, 207, 210, 214, 216, 237, 240, 253, 254, 256, 277, 281, 292, 299, 318, 322, 340, 342, 345, 355, 386, 420, 438, 450, 489, 500, 503, 535, 543, 549, 607, 664, 679, 699, 746], "q = (0, 1/2, 0)": [62, 66, 68, 70, 86, 103, 107, 111, 114, 116, 123, 125, 130, 130, 146, 148, 155, 159, 165, 168, 169, 174, 198, 199, 233, 236, 237, 246, 249, 250, 257, 260, 275, 281, 291, 308, 311, 321, 322, 359, 362, 389, 400, 406, 415, 421, 475, 476, 543, 557, 563, 566, 575, 582, 682, 743, 750]}, "dispersion_cm-1": {"(ζ, 0, 0)": {"ζ = 0": [0, 0, 0, 68, 88, 93, 100, 104, 109, 120, 120, 127, 133, 137, 141, 144, 146, 150, 163, 165, 172, 177, 215, 216, 227, 230, 242, 244, 246, 254, 259, 265, 271, 274, 287, 299, 310, 312, 328, 350, 365, 378, 390, 418, 425, 445, 467, 475, 477, 564, 565, 573, 600, 666, 679, 698, 743], "ζ = 1/4*": [35, 44, 72, 79, 91, 97, 102, 104, 107, 110, 123, 134, 134, 136, 140, 146, 153, 155, 160, 168, 179, 189, 206, 215, 226, 232, 233, 239, 244, 245, 255, 268, 274, 283, 286, 299, 309, 319, 328, 345, 354, 372, 389, 418, 433, 448, 476, 486, 487, 553, 556, 558, 605, 665, 679, 698, 745], "ζ = 1/2": [45, 66, 76, 85, 85, 99, 102, 108, 110, 116, 123, 132, 132, 138, 152, 161, 164, 170, 177, 181, 183, 187, 203, 207, 210, 214, 216, 237, 240, 253, 254, 256, 277, 281, 292, 299, 318, 322, 340, 342, 345, 355, 386, 420, 438, 450, 489, 500, 503, 535, 543, 549, 607, 664, 679, 699, 746]}, "(0, ζ, 0)": {"ζ = 0": [0, 0, 0, 88, 93, 98, 103, 108, 109, 120, 120, 127, 133, 137, 144, 146, 149, 155, 160, 165, 171, 177, 215, 224, 230, 232, 242, 244, 248, 254, 261, 266, 270, 271, 289, 303, 310, 325, 328, 360, 367, 378, 392, 398, 421, 432, 473, 475, 477, 564, 565, 574, 579, 632, 672, 737, 747], "ζ = 1/4*": [36, 36, 56, 83, 89, 100, 105, 106, 116, 116, 123, 126, 132, 138, 143, 147, 149, 154, 163, 165, 174, 176, 199, 224, 229, 231, 243, 246, 247, 251, 258, 261, 274, 275, 292, 305, 312, 323, 324, 359, 365, 386, 391, 405, 416, 428, 475, 476, 497, 563, 566, 574, 578, 607, 678, 740, 748], "ζ = 1/2": [62, 66, 68, 70, 86, 103, 107, 111, 114, 116, 123, 125, 130, 130, 146, 148, 155, 159, 165, 168, 169, 174, 198, 199, 233, 236, 237, 246, 249, 250, 257, 260, 275, 281, 291, 308, 311, 321, 322, 359, 362, 389, 400, 406, 415, 421, 475, 476, 543, 557, 563, 566, 575, 582, 682, 743, 750]}, "(0, 0, ζ)": {"ζ = 0": [0, 0, 0, 68, 88, 93, 98, 107, 110, 120, 121, 127, 133, 138, 141, 144, 147, 154, 161, 165, 171, 179, 216, 218, 227, 230, 234, 244, 246, 251, 256, 261, 271, 287, 299, 301, 310, 323, 327, 359, 366, 378, 387, 393, 422, 435, 467, 475, 478, 564, 573, 579, 600, 671, 672, 698, 743], "ζ = 1/4*": [37, 45, 71, 75, 89, 98, 99, 105, 109, 111, 126, 132, 133, 138, 144, 147, 158, 162, 168, 176, 178, 189, 207, 211, 229, 231, 235, 237, 246, 248, 252, 265, 270, 286, 290, 298, 311, 319, 338, 359, 370, 371, 384, 393, 423, 429, 472, 491, 494, 548, 564, 571, 604, 670, 673, 698, 744], "ζ = 1/2": [41, 77, 79, 84, 87, 97, 100, 106, 109, 120, 123, 129, 133, 137, 160, 164, 170, 172, 177, 185, 188, 192, 209, 211, 215, 222, 229, 230, 235, 245, 261, 269, 270, 277, 284, 295, 304, 344, 346, 351, 358, 371, 381, 398, 420, 426, 481, 514, 518, 530, 548, 557, 606, 669, 673, 699, 746]}}, "density_of_states": {"bin_width_cm-1": 40, "percent_of_modes": [1, 4, 13, 10, 11, 9, 9, 8, 7, 4, 5, 1, 2, 4, 4, 1, 2, 1, 3], "percent_imaginary": 0.2}, "mean_frequency_cm-1": null, "zero_point_energy_meV_per_atom": null, "vibrational_entropy_J_per_K_mol_atoms": null, "isochoric_heat_capacity_J_per_K_mol_atoms": null}, "structure": {"cell": {"a": 5.796, "b": 7.876, "c": 5.824, "beta": 90.27}, "sites": [["Sr", "1a", 0, 0, 0], ["Sr", "1a", 0.4947, 0, 0.5038], ["Sr", "1b", 0.5007, 0.5, 0.5618], ["Sr", "1b", 0.9846, 0.5, 0.0569], ["Sn", "2c", 0.4938, 0.2506, 0.0311], ["Sn", "2c", 0.997, 0.26, 0.5311], ["O", "1a", 0.5684, 0, 0.0539], ["O", "1a", 0.9301, 0, 0.5417], ["O", "1b", 0.4169, 0.5, 0.0055], ["O", "2c", 0.2144, 0.2208, 0.2479], ["O", "2c", 0.2789, 0.213, 0.7504], ["O", "2c", 0.7117, 0.2925, 0.3091], ["O", "2c", 0.772, 0.2866, 0.8119]], "relaxed_in": "r²SCAN", "starting_structure": "a calculated one from the Open Quantum Materials Database"}, "ground_state": {"method": "r²SCAN", "program": "our DFT code", "energy_above_hull_meV_per_atom": 84, "magnetic_order": "none"}, "notes_on_the_results": {"notes": ["There are imaginary modes at 1 of the 8 wavevectors that were calculated. The lowest calculated mode is 53i cm⁻¹ at q = (1/2, 0, 1/2). It has 79% of its kinetic energy on Sn and 17% on O, and moves the atoms mostly along b. Sn moves furthest. So the crystal would distort at 0 K, unless zero-point motion prevents it. Heat can make such a structure stable, which harmonic phonons can't show.", "The sums over the modes don't count as values, since they need every mode to be real. With every imaginary mode, which is 0.2% of all, taken as a real one of the same size, the sums over the zone give a mean frequency of 289 cm⁻¹, a zero-point energy of 53.7 meV per atom, and at 298 K an entropy of 24.3 and a heat capacity of 20.7 J/(K·mol of atoms). The lowest gap in the spectrum runs from 686 to 698 cm⁻¹."]}, "run_times": {"this_property": ["Our DFT code, r²SCAN single point, 277 runs: from 14 s (19 atoms, 256 k-points) to 3.9 min (38 atoms, 128 k-points) on 16 vCPUs, summing to 4.1 h.", "Our DFT code, r²SCAN DFPT permittivity and Born charges with their ground state (19 atoms, 96 k-points, further k-points of its own for the field's response): 77 s on 16 vCPUs (AMD EPYC).", "phonopy, phonon spectrum and thermal properties from given force constants (19 atoms): 5 s on 4 vCPUs (AMD EPYC).", "phonopy, phonon density of states from given force constants (19 atoms): 3 s on 4 vCPUs (AMD EPYC).", "phonopy, phonon dispersion from given force constants (19 atoms): 2 s on 4 vCPUs (AMD EPYC).", "Together these used 66 vCPU-hours."]}}